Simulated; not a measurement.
{"formula": "CsBF4", "space_group": "Pnma", "property": "band gap under pressure", "method": {"name": "r²SCAN, from cells of slightly less and more volume with the shape and atoms relaxed, at 0 K", "program": "dft", "known_error": "In our tests of r²SCAN on nine mostly stiff crystals without moments, the gap's dE/d ln V was on average 1.0 eV from the measured one and its dE/dP 7 meV per GPa, though a soft crystal's error per GPa can be many times that."}, "notes": ["The remaining notes are on the crystal's structure and ground state.", "The gap of a halide in r²SCAN is typically 25 to 35% too narrow, by our tests."], "caution": "The crystal's structure or ground state is in some doubt; see the notes after the results.", "values": {"gap_slope_with_pressure_meV_per_GPa": 245, "gap_slope_with_log_volume_eV": -3.97, "least_direct_gap_slope_with_log_volume_eV": -4.4, "hydrostatic_bulk_modulus_GPa": 16.2}, "structure": {"cell": {"a": 9.73, "b": 5.702, "c": 7.653}, "sites": [["Cs", "4c", 0.1967, 0.25, 0.1559], ["B", "4c", 0.0406, 0.25, 0.7047], ["F", "4c", 0.1237, 0.25, 0.556], ["F", "4c", 0.4013, 0.25, 0.8405], ["F", "8d", 0.0693, 0.0494, 0.806]], "relaxed_in": "r²SCAN", "starting_structure": "a measured one from the Crystallography Open Database"}, "ground_state": {"method": "r²SCAN", "program": "dft", "energy_above_hull_meV_per_atom": 0, "band_gap_eV": 8.71, "magnetic_order": "none"}, "notes_on_the_results": {"notes": ["With 2% less and more volume (steps of 0.02 in ln V), and the shape and atoms relaxed, the pressure changes by +0.34 and −0.30 GPa, which is a bulk modulus of 16.2 GPa. Each 1% of volume changes a by 0.16%, b by 0.49% and c by 0.35%.", "The r²SCAN gap changes by +81 meV when squeezed and by −78 meV when stretched, so dE/d ln V is −3.97 eV and dE/dP is 245.1 meV per GPa.", "The least direct gap changes by +86 meV when squeezed and by −90 meV when stretched, so its dE/d ln V is −4.40 eV and its dE/dP is 271.7 meV per GPa.", "The remaining notes are on the crystal's structure and ground state.", "Learned potentials relaxed some other structures of this formula and put them higher, and DFT didn't calculate them, so one may still be lower."]}, "run_times": {"this_property": ["r²SCAN relaxation in a fixed cell, 8 runs (24 atoms, 90 k-points): from 15 s (1 step) to 33 s (5 steps) on 16 vCPUs (AMD EPYC), summing to 3.5 min.", "r²SCAN single point with band energies, 3 runs (24 atoms, 24 k-points, bands at 54 k-points): 10 to 15 s each on 16 vCPUs (AMD EPYC), summing to 38 s.", "Together these used 66 vCPU-minutes."]}}